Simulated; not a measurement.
{"formula": "PdTeS", "space_group": "C2/m", "property": "orbital make-up of the electronic states", "method": {"name": "r²SCAN, with Löwdin's projections of the states", "program": "our DFT code", "known_error": "In our tests on 61 crystals, our DFT code and VASP agreed within 0.05 eV on a centre and 1 point on a share nine times in ten, but another choice of orbitals often changes a share by 10 to 60% of itself, and typically moves a centre by 0.1 eV, or by 0.3 for an early metal's d and 0.7 for a metal's p."}, "notes": ["Our DFT code projects the states on free atoms' orbitals, made orthogonal by Löwdin's method, and our own script averages over energy, so counts and shares are approximate.", "A shell's centre is the mean energy of the middle 80% of its filled states, over all its element's atoms, and its marks are the means around their 10% and 90% points. Its count includes its share of the bonds, so a formally empty shell has one too.", "Energies are from the Fermi level, and states are counted down to −12 eV, or −17 for Te 5s, Te 5p and S 3p. A shell may have gaps between its marks, so its centre is a mean and needn't be a level. Weight in a distant band can pull a mark far out, and the centre too.", "Densities of states are of both spins, and are converged to about 5%, except beside narrow peaks and in dips. Those at the Fermi level are averaged over about 0.1 eV, so beside a steep edge they take in its tail.", "The rest of the states lies in shells that aren't named, such as most elements' outer s, or in no orbital, as between the atoms. Most metals' empty p shells aren't projected on, so their neighbours' counts and shares take in part of that weight.", "These states are calculated without spin–orbit coupling, which would split Te 5p."], "values": {"filled_shells": {"Pd 4d": {"electrons_per_atom": 9.0, "centre_eV": -3.75, "lower_mark_eV": -5.6, "upper_mark_eV": -2.1}, "Te 5s": {"electrons_per_atom": 1.9, "centre_eV": -11.77, "lower_mark_eV": -12.8, "upper_mark_eV": -7.0}, "Te 5p": {"electrons_per_atom": 4.1, "centre_eV": -3.43, "lower_mark_eV": -5.9, "upper_mark_eV": -0.9}, "S 3p": {"electrons_per_atom": 4.3, "centre_eV": -4.38, "lower_mark_eV": -7.6, "upper_mark_eV": -1.2}}, "states_at_the_fermi_level_per_eV_per_atom": 0.32, "mean_states_per_eV_per_atom_in_ranges_from_the_fermi_level": {"−1.5 to 0 eV": 0.4, "−0.3 to 0 eV": 0.25, "0 to 0.3 eV": 0.41, "0 to 1.5 eV": 0.58}, "shares_at_the_fermi_level_percent": {"Te 5p": 48, "Pd 4d": 30, "S 3p": 13, "Te 5s": 2, "the rest": 6}, "states_at_the_fermi_level_per_eV_per_atom_of_its_element": {"Pd 4d": 0.29, "Te 5s": 0.022, "Te 5p": 0.46, "S 3p": 0.13}}, "structure": {"cell": {"a": 13.05, "b": 3.735, "c": 5.673, "beta": 101.54}, "sites": [["Pd", "4i", 0.1634, 0, 0.2096], ["Te", "4i", 0.1901, 0, 0.7234], ["S", "4i", 0.459, 0, 0.8243]], "relaxed_in": "r²SCAN", "starting_structure": "a calculated one from the Alexandria database"}, "ground_state": {"method": "r²SCAN", "program": "our DFT code", "energy_above_hull_meV_per_atom": 38, "magnetic_order": "none"}, "notes_on_the_results": {"notes": ["Within 1.5 eV of the Fermi level the density of states, per eV and atom and averaged over about 0.1 eV, is highest (0.70) at +1.20 eV. Within 1.5 eV of the Fermi level it is lowest (0.23) at −0.20 eV."]}, "run_times": {"this_property": ["Our DFT code, r²SCAN single point with density of states (6 atoms, 700 k-points, 3,888-point k-mesh for the density of states): 28 s on 16 vCPUs (AMD EPYC)."]}}